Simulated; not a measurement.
{"formula": "YIn3S6", "space_group": "P2_1/m", "property": "spin–orbit splittings at the band edges", "method": {"name": "r²SCAN with spin–orbit coupling", "program": "dft", "known_error": "In our tests on 11 semiconductors with no atom heavier than tellurium, r²SCAN's split-off energies were typically 5% under the measured ones (in Carrier and Wei, arXiv:cond-mat/0403409), while its gaps are usually too narrow, and its spin splittings have had only one test against measurement (Sakano et al., arXiv:1205.3005)."}, "notes": ["The bands, and so the gap, were made self-consistent with spin–orbit coupling, with no atom moved.", "The crystal has an inversion, which with time reversal keeps every level twofold, so no band's spins are split.", "Coordinates of k are in the reciprocal axes of the conventional cell.", "The remaining notes are on the crystal's structure and ground state.", "The gap in r²SCAN is typically 20 to 30% too narrow, by our tests."], "structure": {"cell": {"a": 10.85, "b": 3.852, "c": 11.221, "beta": 111.95}, "sites": [["Y", "2e", 0.2019, 0.25, 0.051], ["In", "2e", 0.334, 0.25, 0.4387], ["In", "2e", 0.5962, 0.25, 0.1692], ["In", "2e", 0.9824, 0.25, 0.7048], ["S", "2e", 0.1049, 0.25, 0.4515], ["S", "2e", 0.2396, 0.25, 0.7976], ["S", "2e", 0.5616, 0.25, 0.3961], ["S", "2e", 0.5895, 0.25, 0.9283], ["S", "2e", 0.7606, 0.25, 0.7449], ["S", "2e", 0.9631, 0.25, 0.101]], "relaxed_in": "r²SCAN", "starting_structure": "a calculated one from the Alexandria database"}, "values": {"r²SCAN_gap_without_the_coupling_eV": 1.57, "r²SCAN_gap_with_the_coupling_eV": 1.57, "valence_top_at": "near k = (0.5, 0.18, 0)", "conduction_bottom_at": "Γ", "valence_spin_splitting_meV": 0, "valence_spin_splitting_coefficient_α_eV_Å": 0, "conduction_spin_splitting_meV": 0, "conduction_spin_splitting_coefficient_α_eV_Å": 0}, "ground_state": {"method": "r²SCAN", "program": "dft", "energy_above_hull_meV_per_atom": 34, "magnetic_order": "none"}, "notes_on_the_results": {"notes": ["Without the coupling, neither edge is a threefold level that lies clear of the other bands, so no split-off energy is given."]}, "run_times": {"this_property": ["r²SCAN+SOC single point with band energies (20 atoms, 24 k-points, with a search for the band edges over many further k-points): 25 s on 16 vCPUs (AMD EPYC)."]}}